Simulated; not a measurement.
{"formula": "CuPd2Br6", "space_group": "C2/c", "property": "electric field gradients and quadrupole couplings", "method": {"name": "r²SCAN+U+rVV10 (U = 3 eV on Cu)", "program": "dft", "known_error": "In our tests on 74 crystals, none a known magnet or with a U, 83 quadrupole couplings lay typically 10% from the measured ones, but small ones can be far off, and in four salts with nearly degenerate d orbitals Fe's Mössbauer splittings were mostly 1.6 to 3 times too large."}, "notes": ["The gradients are for atoms at rest. Vzz is the tensor's principal value of largest size. A coupling is the size of eQVzz/h, for the isotope's tabulated quadrupole moment Q (Stone, IAEA, INDC(NDS)-0833, 2021). A site's number counts its element's sites in the structure's order.", "The gradients are those of the magnetic state, whose order, uneven filling of the orbitals or slight distortion can give a site a gradient or an asymmetry that the structure's symmetry forbids. Where it makes a site's atoms differ, the largest is given. An NQR line leaves out the hyperfine field of that order, which would split it.", "The remaining notes are on the crystal's structure and ground state.", "In our tests on five chlorides and bromides, the gap in r²SCAN with a U was up to 1.5 eV too narrow.", "r²SCAN+U+rVV10 can choose the wrong magnetic order, or give one to a crystal that really has none.", "Where Cu is beyond divalent, the gap and the moments can be false: r²SCAN with a U gave both to LaCuO₃, whose films are paramagnetic metals (Wang et al., arXiv:2504.07369, 2025)."], "caution": "Some of these results are doubtful; see the notes after them.", "values": {"sites": {"Cu": {"Vzz_1e21_V_per_m2": -5.0, "asymmetry": 0.01, "Vzz_axis": "at 66° to its shortest bond (to Br)", "isotope": "63Cu", "quadrupole_coupling_size_MHz": 26.6, "highest_NQR_line_MHz": 13.3}, "Pd": {"Vzz_1e21_V_per_m2": null}, "Br1": {"Vzz_1e21_V_per_m2": -41.1, "asymmetry": 0.17, "isotope": "79Br", "quadrupole_coupling_size_MHz": 307, "highest_NQR_line_MHz": 154}, "Br2": {"Vzz_1e21_V_per_m2": 34.1, "asymmetry": 0.95, "isotope": "79Br", "quadrupole_coupling_size_MHz": 255, "highest_NQR_line_MHz": 145}, "Br3": {"Vzz_1e21_V_per_m2": -37.8, "asymmetry": 0.61, "isotope": "79Br", "quadrupole_coupling_size_MHz": 282, "highest_NQR_line_MHz": 150}}}, "structure": {"cell": {"a": 7.784, "b": 11.275, "c": 10.781, "beta": 97.43}, "sites": [["Cu", "4e", 0, 0.0401, 0.25], ["Pd", "8f", 0.0938, 0.387, 0.1043], ["Br", "8f", 0.0951, 0.3963, 0.5964], ["Br", "8f", 0.0967, 0.1695, 0.0938], ["Br", "8f", 0.2067, 0.1095, 0.7021]], "relaxed_in": "r²SCAN+U+rVV10 (U = 3 eV on Cu)", "starting_structure": "a calculated one from the Alexandria database"}, "ground_state": {"method": "r²SCAN+U+rVV10", "program": "dft", "energy_above_hull_meV_per_atom": 55, "magnetic_order": "antiferromagnetic"}, "notes_on_the_results": {"notes": ["In 10²¹ V/m², Vzz comes out as −18.3 (asymmetry 0.02) at Pd. That isn't given as a value, since it's what is left of large parts that cancel, on which our codes have disagreed.", "By Löwdin's projections, Cu's d orbitals hold 9.64 electrons, and dxy + dx²−y² − (dxz + dyz)/2 − dz² is −0.30, with z along the axis of Vzz. These counts move charge from anions to cations, so they compare only between sites with like neighbours, and to about 0.03 electron. A positive imbalance makes Vzz more positive, but uneven p orbitals, which aren't counted, often outweigh it.", "Where the asymmetry is near 1, Vzz's sign and axis say little.", "The remaining notes are on the crystal's structure and ground state.", "The crystal's relaxation moved far from the starting structure.", "The electrons with a U may settle in several states, and this is the lowest that a search found in this cell."]}, "run_times": {"this_property": ["r²SCAN+U+rVV10 single point with electric field gradients (36 atoms, 120 k-points, spin-polarised): 5.9 min on 16 vCPUs (Intel Xeon).", "r²SCAN+U+rVV10 single point (36 atoms, 120 k-points, spin-polarised): 3.4 min on 32 vCPUs (Intel Xeon).", "Together these used 3.4 vCPU-hours."]}}